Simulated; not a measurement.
{"formula": "Fe2CoAl2B2", "space_group": "Cmmm", "property": "magnetic moments under pressure", "method": {"name": "r²SCAN, from cells of slightly less and more volume with the shape and atoms relaxed, at 0 K", "program": "dft", "known_error": "In our tests of r²SCAN on three strongly magnetic metals, the net moment's fall with pressure was within 12% of the measured one in two of them, but three times too small in YFe₂, and in 29 crystals whose d ln m/d ln V was 1 or more, another meta-GGA found no magnetic order in half, and typically differed by a factor of two in the rest."}, "notes": ["The remaining notes are on the crystal's structure and ground state.", "r²SCAN puts the magnetic metals Cr, Fe and Co too low in energy beside many of their compounds, so one that has been made can seem unstable, most of all where that element is among its competing phases.", "r²SCAN can give a metal moments that are too large, or that the real one lacks, and can choose the wrong order."], "caution": "The crystal's structure or ground state is in some doubt; see the notes after the results.", "values": {"log_moment_slope_with_log_volume": 1.34, "hydrostatic_bulk_modulus_GPa": 195}, "structure": {"cell": {"a": 2.911, "b": 16.719, "c": 2.829}, "sites": [["Fe", "4i", 0, 0.183, 0], ["Co", "2a", 0, 0, 0], ["Al", "4j", 0, 0.4173, 0.5], ["B", "4j", 0, 0.2795, 0.5]], "relaxed_in": "r²SCAN", "starting_structure": "a calculated one, made by putting other elements into a structure from the Materials Project or the Crystallography Open Database and relaxing it with the learned potential PET-OMat"}, "ground_state": {"method": "r²SCAN", "program": "dft", "energy_above_hull_meV_per_atom": 6, "magnetic_order": "antiferromagnetic", "kind_of_order_is_decided_in_this_method": false}, "notes_on_the_results": {"notes": ["With 2% less and more volume (steps of 0.02 in ln V), and the shape and atoms relaxed, in the same magnetic order, the pressure changes by +4.07 and −3.72 GPa, which is a bulk modulus of 195 GPa. Each 1% of volume changes a by 0.29%, b by 0.37% and c by 0.33%.", "The integral of the spin density's size, which is 0.72 μB per atom, changes by −2.67% when squeezed and by +2.71% when stretched, so d ln m/d ln V is 1.34.", "The remaining notes are on the crystal's structure and ground state.", "The magnetic order is undecided, since the lowest states are too close to rank with confidence."]}, "run_times": {"this_property": ["r²SCAN relaxation in a fixed cell, 6 runs (14 atoms, 864 k-points, spin-polarised): from 13 s (2 steps) to 42 s (4 steps) on 16 vCPUs, summing to 2.5 min."]}}